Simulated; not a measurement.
{"series": "recombinative desorption, as the site changes (reaction: Cl* + H* → HCl(g); crystal: Si₀.₅Ge₀.₅; face: (001)-2×1; cover of the other sites: none)", "what_changes": "the site", "about": "These values are gathered from the members' own records, and the series may have further members that aren't given here. A pair of members is compared in the methods that have both. The methods disagree on it if two put it in opposite orders, each by more than any stated margin, and it's otherwise too close to tell if one is within that margin. Signs are counted likewise. A percentage is null where the mean size is within the margin. Agreement between methods doesn't show that they're right.", "quantities": [{"quantity": "the largest rise on the whole way from the reactants to the products, any desorption included, in eV", "methods_and_checks": ["Plane-wave PAW DFT on slabs in the DFT code, with no zero-point terms. A learned potential proposed the structures, r²SCAN+rVV10 converged them, and any other method is a single point on those. This sort of step missed our check against measurements. Against 6 measured barriers to the desorption of H₂ from Si, Ge and diamond, and of HCl and HBr from Ge, with zero-point terms added and the lowest of our mechanisms for each, r²SCAN+rVV10 was off by 0.33 eV on average (15% of their mean size), and too high in 4. On the same structures the error was 0.34 eV (15%) in HSE06-D3(BJ), 0.43 eV (19%) in rev-vdW-DF2, 0.49 eV (21%) in RPBE. Of 8 differences over 0.3 eV between those cases, r²SCAN+rVV10 had the right sign in 8, and was off by 0.63 eV (39%) on average. Most of the references rest on desorption peaks with an assumed prefactor, and are uncertain by about 15%. The largest misses, on diamond, are each for one mechanism. RPBE has no dispersion term, so can put a state that dispersion binds, as it does a large adsorbed molecule, far too high. The methods' agreement is therefore also counted without it."], "members": [{"member": "at neighbouring atoms of two dimers in one row (Si–Cl and Si–H)", "note": "No saddle was found.", "r²SCAN+rVV10": 2.68, "HSE06-D3(BJ)": 2.57, "rev-vdW-DF2": 2.41, "RPBE": 2.06}, {"member": "at the two atoms of one dimer (Si–Cl and Si–H)", "note": "Its own record lists a doubt.", "r²SCAN+rVV10": 2.86, "HSE06-D3(BJ)": 2.77, "rev-vdW-DF2": 2.55, "RPBE": 2.57}], "agreement": {"margin": 0.03, "all methods but RPBE": {"on_each_member's_sign": {"agree": 2, "disagree": 0}, "on_each_pair's_order": {"agree": 1, "disagree": 0}}, "all methods": {"on_each_member's_sign": {"agree": 2, "disagree": 0}, "on_each_pair's_order": {"agree": 1, "disagree": 0}}, "HSE06-D3(BJ) against r²SCAN+rVV10": {"on_each_member's_sign": {"agree": 2, "disagree": 0}, "on_each_pair's_order": {"agree": 1, "disagree": 0}, "mean_difference": -0.1, "mean_absolute_difference_as_percent_of_the_mean_size": 3.6, "mean_absolute_difference_in_changes_between_members_as_percent_of_their_mean_size": 11.1}, "rev-vdW-DF2 against r²SCAN+rVV10": {"on_each_member's_sign": {"agree": 2, "disagree": 0}, "on_each_pair's_order": {"agree": 1, "disagree": 0}, "mean_difference": -0.29, "mean_absolute_difference_as_percent_of_the_mean_size": 10.5, "mean_absolute_difference_in_changes_between_members_as_percent_of_their_mean_size": 22.2}, "RPBE against r²SCAN+rVV10": {"on_each_member's_sign": {"agree": 2, "disagree": 0}, "on_each_pair's_order": {"agree": 1, "disagree": 0}, "mean_difference": -0.455, "mean_absolute_difference_as_percent_of_the_mean_size": 16.4, "mean_absolute_difference_in_changes_between_members_as_percent_of_their_mean_size": 183.3}}}, {"quantity": "the reaction energy, in eV", "methods_and_checks": ["Plane-wave PAW DFT on slabs in the DFT code, with no zero-point terms. A learned potential proposed the structures, r²SCAN+rVV10 converged them, and any other method is a single point on those. This sort of step missed our check against measurements. Against 6 measured barriers to the desorption of H₂ from Si, Ge and diamond, and of HCl and HBr from Ge, with zero-point terms added and the lowest of our mechanisms for each, r²SCAN+rVV10 was off by 0.33 eV on average (15% of their mean size), and too high in 4. On the same structures the error was 0.34 eV (15%) in HSE06-D3(BJ), 0.43 eV (19%) in rev-vdW-DF2, 0.49 eV (21%) in RPBE. Of 8 differences over 0.3 eV between those cases, r²SCAN+rVV10 had the right sign in 8, and was off by 0.63 eV (39%) on average. Most of the references rest on desorption peaks with an assumed prefactor, and are uncertain by about 15%. The largest misses, on diamond, are each for one mechanism. RPBE has no dispersion term, so can put a state that dispersion binds, as it does a large adsorbed molecule, far too high. The methods' agreement is therefore also counted without it."], "members": [{"member": "at neighbouring atoms of two dimers in one row (Si–Cl and Si–H)", "r²SCAN+rVV10": 2.68, "HSE06-D3(BJ)": 2.57, "rev-vdW-DF2": 2.41, "RPBE": 2.06}, {"member": "at the two atoms of one dimer (Si–Cl and Si–H)", "note": "Its own record lists a doubt.", "r²SCAN+rVV10": 2.86, "HSE06-D3(BJ)": 2.77, "rev-vdW-DF2": 2.55, "RPBE": 2.24}], "agreement": {"margin": 0.03, "all methods but RPBE": {"on_each_member's_sign": {"agree": 2, "disagree": 0}, "on_each_pair's_order": {"agree": 1, "disagree": 0}}, "all methods": {"on_each_member's_sign": {"agree": 2, "disagree": 0}, "on_each_pair's_order": {"agree": 1, "disagree": 0}}, "HSE06-D3(BJ) against r²SCAN+rVV10": {"on_each_member's_sign": {"agree": 2, "disagree": 0}, "on_each_pair's_order": {"agree": 1, "disagree": 0}, "mean_difference": -0.1, "mean_absolute_difference_as_percent_of_the_mean_size": 3.6, "mean_absolute_difference_in_changes_between_members_as_percent_of_their_mean_size": 11.1}, "rev-vdW-DF2 against r²SCAN+rVV10": {"on_each_member's_sign": {"agree": 2, "disagree": 0}, "on_each_pair's_order": {"agree": 1, "disagree": 0}, "mean_difference": -0.29, "mean_absolute_difference_as_percent_of_the_mean_size": 10.5, "mean_absolute_difference_in_changes_between_members_as_percent_of_their_mean_size": 22.2}, "RPBE against r²SCAN+rVV10": {"on_each_member's_sign": {"agree": 2, "disagree": 0}, "on_each_pair's_order": {"agree": 1, "disagree": 0}, "mean_difference": -0.62, "mean_absolute_difference_as_percent_of_the_mean_size": 22.4, "mean_absolute_difference_in_changes_between_members_as_percent_of_their_mean_size": 0.0}}}]}